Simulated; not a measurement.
{"formula": "K3HF2", "space_group": "Immm", "property": "band gap", "method": {"name": "HSE06, without phonons or spin–orbit coupling, but for the values that name the coupling", "program": "dft"}, "notes": ["Coordinates of k are in the reciprocal axes of the conventional cell."], "structure": {"cell": {"a": 3.824, "b": 5.396, "c": 11.481}, "sites": [["K", "2a", 0, 0, 0], ["K", "4i", 0, 0, 0.326], ["H", "2d", 0.5, 0, 0.5], ["F", "4j", 0.5, 0, 0.1663]], "relaxed_in": "r²SCAN", "starting_structure": "a calculated one from the Alexandria database"}, "values": {"band_gap_eV": 5.37, "gap_type": "indirect", "valence_top_at": "zone-boundary point k = (0.5, 0.5, 0)", "conduction_bottom_at": "zone-boundary point k = (0, 0, 1)", "least_direct_gap_eV": 5.95, "least_direct_gap_at": "zone-boundary point k = (0.5, 0.5, 0)", "band_gap_with_spin_orbit_eV": 5.37}, "ground_state": {"method": "r²SCAN", "program": "dft", "energy_above_hull_meV_per_atom": 4, "band_gap_eV": 4.64, "magnetic_order": "none"}, "notes_on_the_results": {"notes": ["Spin–orbit coupling doesn't change the gap in r²SCAN on this structure, and so is taken not to change HSE06's."], "on_the_method": {"known_error": "In our tests on ten ionic halides to which it gave 4 to 6 eV, HSE06 was 1.1 to 2.6 eV narrower than the measured band gap."}}, "run_times": {"this_property": ["HSE06 single point with band energies (6 atoms, 48 k-points, bands at 3 k-points): 6 s on 16 vCPUs (AMD EPYC).", "r²SCAN+SOC single point with band energies (6 atoms, 72 k-points, with a search for the band edges over many further k-points): 5 s on 16 vCPUs (AMD EPYC).", "Together these used 2.9 vCPU-minutes.", "Of these, the runs added for a study of the band edges with spin–orbit coupling (methods run: r²SCAN+SOC) used 80 vCPU-seconds.", "A calculation may also rest on runs that weren't added for it."]}}